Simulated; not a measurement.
{"formula": "Ti5GaAl2", "space_group": "I4/mmm", "property": "Bader charges", "method": {"name": "r²SCAN, with Bader's analysis of the density", "program": "our DFT code", "known_error": "In our tests on over 100 crystals, our DFT code's and VASP's mean charges of an element differed by 0.01 e in the median, and by about 0.3 e at most, in perchlorates, where our DFT code's match a calculation with all the electrons."}, "notes": ["Sites are numbered by element in the order of the structure's list, and are given only where an element's atoms differ by 0.05 e or more.", "A Bader charge is not an oxidation state: in a salt it's usually smaller, and in an alloy it also counts how the atoms share the space.", "Our own script averages the atoms' charges, and gives any maximum of the density on a bond between two like atoms of a non-metal or metalloid to those atoms.", "Electrons between the atoms, as in an electride, count as an atom's unless the density has a maximum there."], "structure": {"cell": {"a": 3.953, "c": 16.496}, "sites": [["Ti", "2a", 0, 0, 0], ["Ti", "8g", 0, 0.5, 0.125], ["Ga", "2b", 0, 0, 0.5], ["Al", "4e", 0, 0, 0.2494]], "relaxed_in": "r²SCAN", "starting_structure": "a calculated one from the Alexandria database"}, "values": {"mean_charges_e": {"Ti": 0.65, "Ga": -1.62, "Al": -0.81}, "charges_of_unlike_sites_e": {"Ti1": 0.57, "Ti2": 0.67}, "mean_basin_volumes_Å3": {"Ti": 13.5, "Ga": 22.5, "Al": 19.4}}, "ground_state": {"method": "r²SCAN", "program": "our DFT code", "energy_above_hull_meV_per_atom": 29, "magnetic_order": "none"}, "run_times": {"this_property": ["Our DFT code, r²SCAN single point with Bader charges (8 atoms, 675 k-points): 18 s on 4 vCPUs (AMD EPYC)."]}}